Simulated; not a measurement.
{"formula": "Au2InSn", "space_group": "Pm", "property": "relaxed structure and formation energy", "method": {"name": "r²SCAN", "program": "dft", "known_error": "On alloys and other crystals with few anions or none in our tests, it missed measured formation enthalpies by 0.05 eV per atom and volumes by 1.5% on average. Its competing phases and elements may have used any of our builds. Put on one zero, their energies agreed within 0.13 meV per atom in nine of ten, but about one magnetic run in fifty ended in another state."}, "notes": ["The values with spin–orbit coupling rest on a further run, with no atom moved. All the others leave it out.", "The hull is built from a list of measured and predicted phases of these elements, in the same method. Most of those were relaxed by a learned potential and then loosely by DFT, which in a few left the potential's cell as it was.", "In our tests the cohesive energies of 22 transition metals missed by 0.4 eV per atom on average, and a compound carries its elements' errors in proportion.", "The states at the Fermi level are averaged over about 0.1 eV.", "A label such as Au1 counts that element's sites, in the structure's order.", "The formation energy is relative to fcc Au, tetragonal In and grey Sn.", "r²SCAN puts grey tin, the reference for Sn, about 0.1 eV per atom too far below white tin, the metal (against the real difference in Mehl et al., arXiv:2010.07168). So a metal's formation energy can be about 0.1 eV too high for each Sn atom, as our fit to measured intermetallics also finds, with a wide scatter. That changes its energy above the hull only where elemental Sn is a competing phase."], "caution": "Some of these results are doubtful; see the notes after them.", "structure": {"cell": {"a": 4.165, "b": 3.869, "c": 5.579, "beta": 104.6}, "sites": [["Au", "1a", 0, 0, 0], ["Au", "1b", 0.3319, 0.5, 0.3789], ["In", "1a", 0.8507, 0, 0.4803], ["Sn", "1b", 0.4848, 0.5, 0.8975]], "relaxed_in": "r²SCAN", "before_relaxation": {"source": "a calculated one from the Alexandria database", "space_group": "Pm", "cell": {"a": 3.885, "b": 4.22, "c": 5.731, "beta": 109.06}, "sites": [["Au", "1a", 0, 0, 0], ["Au", "1b", 0.2092, 0.5, 0.3734], ["In", "1a", 0.753, 0, 0.4725], ["Sn", "1b", 0.456, 0.5, 0.8977]]}}, "values": {"formation_energy_eV_per_atom": -0.185, "energy_above_hull_meV_per_atom": 29, "cohesive_energy_eV_per_atom": 3.31, "band_gap_eV": 0.0, "states_at_fermi_level_per_eV_per_atom": 0.33, "unenhanced_sommerfeld_coefficient_mJ_per_K2_per_mol_of_atoms": 0.79, "density_g_per_cm3": 11.98, "volume_Å3_per_atom": 21.75, "magnetic_order": "none", "formation_energy_with_spin_orbit_eV_per_atom": -0.188, "band_gap_with_spin_orbit_eV": 0.0, "states_at_fermi_level_with_spin_orbit_per_eV_per_atom": 0.34, "dimensions_of_bonding": 3, "is_polar": true, "nearest_neighbours_Å": {"Au–Sn": 2.8, "Au–In": 2.81}, "neighbours": {"Au1": "2 In at 2.81 and 2.90 Å, 4 Sn (2 at 2.84 and 2 at 2.95 Å) and 2 Au at 2.94 Å", "Au2": "2 Sn at 2.80 and 2.91 Å, 4 In (2 at 2.85 and 2 at 2.94 Å) and 2 Au at 2.94 Å", "In": "6 Au at 2.81 to 2.94 Å", "Sn": "6 Au at 2.80 to 2.95 Å"}, "shortest_distances_of_other_pairs_Å": {"In–Sn": 3.61, "In–In": 3.87, "Sn–Sn": 3.87}, "lowest_mixture_of_other_formulas": [{"formula": "AuIn", "space_group": "Cmcm", "share_of_atoms": 0.5, "formation_energy_eV_per_atom": -0.28, "structure_is_from": "our own calculations"}, {"formula": "AuSn", "space_group": "P6_3/mmc", "share_of_atoms": 0.5, "formation_energy_eV_per_atom": -0.13, "structure_is_from": "the Materials Project"}], "energy_above_that_mixture_meV_per_atom": 20}, "notes_on_the_results": {"notes": ["DFT reaches this structure both by itself and after a learned potential has taken the relaxation's first steps. No distortion of lower symmetry was looked for, except any that an order of spins or orbitals brings, so the crystal may be unstable against one.", "The crystal's relaxation moved far from the starting structure.", "The crystal lies 29 meV per atom above another structure of this formula, one from Alexandria in space group P2_1/m. That structure has a formation energy of −0.214 eV per atom and 22.5 Å³ per atom, and is listed with 8 atoms in its primitive cell. On its own mesh of k-points, that structure's gap is zero in r²SCAN.", "No lower state came from starting with parallel or opposed spins."]}, "run_times": {"relaxation_and_ground_state": ["The learned potential PET-MAD, first guess at the structure, which DFT may not use (4 atoms): 13 s on 4 vCPUs (AMD EPYC).", "r²SCAN single point, 14 runs: from 10 s (4 atoms, 360 k-points, light settings) to 48 s (8 atoms, 200 k-points, spin-polarised, light settings) on 4 vCPUs (Intel Xeon), summing to 5.4 min.", "r²SCAN single point (8 atoms, 216 k-points, spin-polarised, light settings): 19 s on 16 vCPUs (Intel Xeon).", "r²SCAN relaxation, 4 runs (4 atoms): from 25 s (180 k-points, 6 steps) to 46 s (420 k-points, 6 steps) on 4 vCPUs (Intel Xeon), summing to 2.4 min.", "r²SCAN relaxation, 2 runs (4 atoms): 45 s (2,304 k-points, 8 steps) and 2.1 min (2,496 k-points, 7 steps) on 16 vCPUs (Intel Xeon).", "r²SCAN single point with band energies (4 atoms, 490 k-points, bands at 666 k-points): 17 s on 16 vCPUs (Intel Xeon).", "r²SCAN single point with density of states (4 atoms, 1,600 k-points): 26 s on 16 vCPUs (Intel Xeon).", "r²SCAN+SOC single point with density of states (4 atoms, 1,600 k-points): 53 s on 16 vCPUs (Intel Xeon).", "Together these used 1.8 vCPU-hours."]}}